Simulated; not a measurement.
{"formula": "Pb2O(CO3)", "space_group": "P2_12_12_1", "property": "Bader charges", "method": {"name": "r²SCAN, with Bader's analysis of the density", "program": "our DFT code", "known_error": "In our tests on over 100 crystals, our DFT code's and VASP's mean charges of an element differed by 0.01 e in the median, and by about 0.3 e at most, in perchlorates, where our DFT code's match a calculation with all the electrons."}, "notes": ["Sites are numbered by element in the order of the structure's list, and are given only where an element's atoms differ by 0.05 e or more.", "A Bader charge is not an oxidation state: in a salt it's usually smaller, and in an alloy it also counts how the atoms share the space.", "Our own script averages the atoms' charges, and gives any maximum of the density on a bond between two like atoms of a non-metal or metalloid to those atoms.", "The values leave out spin–orbit coupling.", "The remaining notes are on the crystal's structure and ground state.", "The gap in r²SCAN is typically 20 to 30% too narrow, by our tests.", "With spin–orbit coupling a gap in r²SCAN is usually too narrow, so it needn't be nearer the real one than the gap without."], "values": {"mean_charges_e": {"Pb": 1.38, "C": 2.33, "O": -1.27}, "charges_of_unlike_sites_e": {"O1": -1.29, "O2": -1.21, "O3": -1.3, "O4": -1.29}, "mean_basin_volumes_Å3": {"Pb": 25.9, "C": 3.3, "O": 14.4}}, "structure": {"cell": {"a": 5.154, "b": 9.412, "c": 9.29}, "sites": [["Pb", "4a", 0.0116, 0.0479, 0.0745], ["Pb", "4a", 0.0454, 0.2393, 0.6536], ["C", "4a", 0.0093, 0.5037, 0.1069], ["O", "4a", 0.0159, 0.4933, 0.9676], ["O", "4a", 0.0429, 0.8172, 0.0683], ["O", "4a", 0.2072, 0.9997, 0.3264], ["O", "4a", 0.2237, 0.517, 0.1768]], "relaxed_in": "r²SCAN", "starting_structure": "a measured one from the Crystallography Open Database"}, "ground_state": {"method": "r²SCAN", "program": "our DFT code", "energy_above_hull_meV_per_atom": 0, "magnetic_order": "none"}, "run_times": {"this_property": ["Our DFT code, r²SCAN single point with Bader charges (28 atoms, 90 k-points): 24 s on 16 vCPUs (AMD EPYC)."]}}